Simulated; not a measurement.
{"material": "monolayer antimonene on As(01-12)", "family": "contacts to monolayer semiconductors", "design": {"channel": "antimonene", "contact": "As", "face": "(01-12)"}, "system": "monolayer antimonene on As(01-12)", "channel": "antimonene", "contact": "As", "contact_structure": "arsenic type", "contact_face": "(01-12)", "method": "One unstrained sheet on a slab of the contact, relaxed in r²SCAN+rVV10 by our DFT code, with 0.1 eV of Gaussian smearing, from a structure that the learned potential PET-MAD had chosen and relaxed. The free sheet's HSE06 band edges, with spin–orbit shifts from r²SCAN in VASP, are placed by the electrostatic potential at the sheet's innermost atoms. The values are the cells' weighted mean.", "check_against_measurements": {"summary": "Against published spectra of 18 monolayers on clean conductors (such as those of Bruix et al.), hole barriers were 0.20 eV off (root mean square, and 0.64 at worst), and the change from one channel to another 0.13 eV off, while three monolayer transistors' electron barriers (Xing et al. and Liu et al.) were 0.16 to 0.63 eV under the calculated ones. The change from one contact to another is much less sure: in those spectra it was 0.23 eV off, no better than predicting no change (0.20), and in devices, mostly of thicker flakes that were calculated as one sheet, it was 0.34 eV off against 0.42, a gain that rests on one laboratory's series, with only 5 of 14 large calculated changes measured at half their size or more. One more measured contact gave no result, as its relaxation didn't settle. A later comparison, with one spectrum each of MoSSe, WSSe, PtTe₂, phosphorene, arsenene and PbI₂ (such as that of Sakano et al.), was worse: their hole barriers were 0.38 eV off (0.73 for phosphorene), and a change of channel 0.41 eV, against 0.73 for predicting none. Beyond those, only the dichalcogenides of Mo and W, PtSe₂, InSe and GaSe were compared. The other properties, the metallic compounds and most of the other contacts weren't.", "properties": {"electron barrier": {"bar": "missed, with an error of 0.23 eV in a change of contact in spectra, against 0.20 for predicting no change, though it met the bar in devices and, over all the spectra, for a change of channel", "least_change_taken_as_resolved": "0.45 eV"}, "hole barrier": {"bar": "missed, with an error of 0.23 eV in a change of contact in spectra, against 0.20 for predicting no change, though it met the bar in devices and, over all the spectra, for a change of channel", "least_change_taken_as_resolved": "0.45 eV"}}, "failed": {"a barrier's change between two contacts, against spectra": "an error in a change of 0.23 eV, against a bar of 0.40 and 0.20 for predicting no change, though it beat that against devices"}}, "limits": "This is an ideal, clean and static contact to an undoped sheet, unlike a metal that is evaporated straight onto one. The free sheet's edges are moved rigidly, which leaves out the contact's screening of the gap and the mixing of their states. Barriers read from transistors can be far lower. Only pure Fe, Co and Ni have spin, and no charge density wave is looked for, though a contact's free top layer can relax into one. The sheet can shift one thin slab's work function by up to about 0.3 eV.", "definitions": "The electron barrier is the sheet's conduction edge less the Fermi level, and the hole barrier the Fermi level less its valence edge. The spacing is between the two facing planes of atoms. The work of separation parts the two without letting either relax.", "free_sheet": {"structure": "buckled honeycomb", "lattice_A": [4.071, 4.071], "ionisation_energy_eV": 4.9, "electron_affinity_eV": 3.431}, "values": {"electron_barrier_eV": 0.792, "hole_barrier_eV": 0.677, "work_function_of_slab_underside_eV": 4.55, "vacuum_level_change_on_adding_sheet_eV": -0.307, "rigid_work_of_separation_J_per_m2": 0.342, "spacing_between_outer_planes_A": 3.308}, "cells": [{"contact_thickness": "8 planes", "contact_strains": [0.0098, -0.0239], "area_A2": 186.55, "weight": 0.5, "values": {"electron_barrier_eV": 0.648, "hole_barrier_eV": 0.822, "work_function_of_slab_underside_eV": 4.374, "vacuum_level_change_on_adding_sheet_eV": -0.269, "rigid_work_of_separation_J_per_m2": 0.335, "spacing_between_outer_planes_A": 3.333}, "largest_force_eV_per_A": 0.028, "structure_from_learned_potential": {"cell_A": [[-4.071, 14.101, 0.0], [-10.177, -10.576, 0.0], [0.0, 0.0, 27.363]], "symbols": ["Sb", "Sb", "Sb", "Sb", "Sb", "Sb", "Sb", "Sb", "Sb", "Sb", "Sb", "Sb", "Sb", "Sb", "Sb", "Sb", "Sb", "Sb", "Sb", "Sb", "Sb", "Sb", "Sb", "Sb", "Sb", "Sb", "As", "As", "As", "As", "As", "As", "As", "As", "As", "As", "As", "As", "As", "As", "As", "As", "As", "As", "As", "As", "As", "As", "As", "As", "As", "As", "As", "As", "As", "As", "As", "As", "As", "As", "As", "As", "As", "As", "As", "As", "As", "As", "As", "As", "As", "As", "As", "As", "As", "As", "As", "As", "As", "As", "As", "As", "As", "As", "As", "As", "As", "As", "As", "As", "As", "As", "As", "As", "As", "As", "As", "As", "As", "As", "As", "As", "As", "As", "As", "As", "As", "As", "As", "As", "As", "As", "As", "As", "As", "As", "As", "As", "As", "As", "As", "As"], "positions_A": [[-14.992, -1.406, 18.678], [-12.953, -0.196, 20.295], [-16.978, 2.09, 18.696], [-14.965, 3.296, 20.348], [-19.023, 5.63, 18.63], [-17.014, 6.816, 20.306], [-12.982, 2.142, 18.624], [-10.915, 3.304, 20.245], [-14.996, 5.616, 18.654], [-12.948, 6.808, 20.275], [-17.004, 9.162, 18.647], [-14.994, 10.367, 20.307], [-10.92, 5.661, 18.603], [-8.878, 6.801, 20.273], [-12.978, 9.178, 18.652], [-10.911, 10.345, 20.27], [-14.998, 12.714, 18.654], [-12.939, 13.88, 20.28], [-6.823, 5.623, 18.649], [-4.795, 6.803, 20.304], [-8.839, 9.176, 18.665], [-6.831, 10.332, 20.364], [-10.905, 12.703, 18.633], [-8.868, 13.864, 20.292], [-12.942, 16.222, 18.622], [-10.895, 17.364, 20.279], [-3.842, 8.802, 15.237], [-6.413, 6.173, 15.232], [-3.333, 3.22, 15.251], [-0.284, 0.273, 15.251], [-8.939, 3.504, 15.252], [-5.881, 0.573, 15.254], [-2.842, -2.35, 15.237], [-11.462, 0.842, 15.257], [-8.419, -2.091, 15.26], [-5.39, -4.999, 15.237], [-10.955, -4.727, 15.25], [-7.922, -7.658, 15.255], [-5.956, -1.899, 15.246], [-8.489, -4.566, 15.224], [-9.53, 6.626, 15.24], [-6.48, 3.701, 15.241], [-11.045, -7.194, 15.235], [-12.072, 3.973, 15.239], [-9.002, 1.03, 15.234], [-3.421, 0.757, 15.251], [-4.444, 11.91, 15.245], [-11.543, -1.629, 15.219], [-6.994, 9.28, 15.242], [-3.941, 6.333, 15.233], [-11.241, -1.914, 12.792], [-3.609, 6.018, 12.792], [-10.732, -7.495, 12.792], [-11.75, 3.668, 12.792], [-6.153, 3.374, 12.792], [-3.1, 0.437, 12.792], [-4.117, 11.6, 12.792], [-8.697, 0.73, 12.792], [-5.644, -2.207, 12.792], [-6.662, 8.956, 12.792], [-8.188, -4.851, 12.792], [-9.206, 6.312, 12.792], [-3.17, -2.042, 12.788], [-5.714, -4.686, 12.788], [-6.732, 6.478, 12.788], [-3.679, 3.54, 12.788], [-8.258, -7.33, 12.788], [-9.276, 3.834, 12.788], [-6.223, 0.896, 12.788], [-0.626, 0.602, 12.788], [-11.82, 1.19, 12.788], [-8.767, -1.748, 12.788], [-4.188, 9.122, 12.788], [-11.311, -4.392, 12.788], [-8.744, -1.77, 9.519], [-11.288, -4.414, 9.519], [-8.235, -7.352, 9.519], [-9.252, 3.811, 9.519], [-3.655, 3.517, 9.519], [-0.602, 0.58, 9.519], [-11.797, 1.167, 9.519], [-6.2, 0.873, 9.519], [-3.146, -2.064, 9.519], [-4.164, 9.099, 9.519], [-5.691, -4.708, 9.519], [-6.708, 6.455, 9.519], [-4.743, 12.202, 9.492], [-7.288, 9.558, 9.492], [-4.235, 6.621, 9.492], [-1.182, 3.683, 9.492], [-9.832, 6.914, 9.492], [-6.779, 3.977, 9.492], [-3.726, 1.039, 9.492], [-12.376, 4.271, 9.492], [-9.323, 1.333, 9.492], [-6.27, -1.605, 9.492], [-11.867, -1.311, 9.492], [-8.814, -4.249, 9.492], [-6.246, -1.628, 7.076], [-8.79, -4.272, 7.076], [-9.808, 6.892, 7.076], [-6.755, 3.954, 7.076], [-1.158, 3.66, 7.076], [-12.352, 4.248, 7.076], [-9.299, 1.31, 7.076], [-3.702, 1.016, 7.076], [-4.72, 12.18, 7.076], [-11.843, -1.334, 7.076], [-7.264, 9.536, 7.076], [-4.211, 6.598, 7.076], [-12.423, 1.77, 7.0], [-4.79, 9.701, 7.0], [-11.914, -3.812, 7.0], [-8.861, -6.75, 7.0], [-7.334, 7.058, 7.0], [-4.281, 4.12, 7.0], [-1.228, 1.182, 7.0], [-9.878, 4.414, 7.0], [-6.826, 1.476, 7.0], [-3.772, -1.462, 7.0], [-9.37, -1.168, 7.0], [-6.317, -4.106, 7.0]]}, "structure_after_dft": {"cell_A": [[-4.071, 14.101, 0.0], [-10.177, -10.576, 0.0], [0.0, 0.0, 27.363]], "symbols": ["Sb", "Sb", "Sb", "Sb", "Sb", "Sb", "Sb", "Sb", "Sb", "Sb", "Sb", "Sb", "Sb", "Sb", "Sb", "Sb", "Sb", "Sb", "Sb", "Sb", "Sb", "Sb", "Sb", "Sb", "Sb", "Sb", "As", "As", "As", "As", "As", "As", "As", "As", "As", "As", "As", "As", "As", "As", "As", "As", "As", "As", "As", "As", "As", "As", "As", "As", "As", "As", "As", "As", "As", "As", "As", "As", "As", "As", "As", "As", "As", "As", "As", "As", "As", "As", "As", "As", "As", "As", "As", "As", "As", "As", "As", "As", "As", "As", "As", "As", "As", "As", "As", "As", "As", "As", "As", "As", "As", "As", "As", "As", "As", "As", "As", "As", "As", "As", "As", "As", "As", "As", "As", "As", "As", "As", "As", "As", "As", "As", "As", "As", "As", "As", "As", "As", "As", "As", "As", "As"], "positions_A": [[-15.033, -1.377, 18.442], [-12.971, -0.241, 20.067], [-17.033, 2.14, 18.508], [-14.963, 3.268, 20.121], [-19.091, 5.662, 18.488], [-17.015, 6.818, 20.078], [-12.921, 2.125, 18.465], [-10.943, 3.265, 20.195], [-14.963, 5.609, 18.486], [-12.971, 6.761, 20.185], [-16.977, 9.162, 18.438], [-15.023, 10.324, 20.177], [-10.891, 5.628, 18.592], [-8.88, 6.825, 20.233], [-12.943, 9.146, 18.614], [-10.92, 10.355, 20.231], [-14.907, 12.684, 18.569], [-12.953, 13.868, 20.294], [-6.907, 5.622, 18.554], [-4.789, 6.827, 20.039], [-8.889, 9.178, 18.612], [-6.82, 10.388, 20.164], [-10.948, 12.716, 18.619], [-8.86, 13.917, 20.16], [-12.934, 16.193, 18.636], [-10.881, 17.396, 20.213], [-3.837, 8.789, 15.193], [-6.389, 6.152, 15.19], [-3.33, 3.208, 15.216], [-0.281, 0.272, 15.215], [-8.929, 3.5, 15.209], [-5.873, 0.561, 15.216], [-2.827, -2.374, 15.196], [-11.468, 0.85, 15.215], [-8.423, -2.087, 15.217], [-5.371, -5.018, 15.194], [-10.966, -4.725, 15.216], [-7.916, -7.662, 15.213], [-5.962, -1.9, 15.21], [-8.505, -4.548, 15.192], [-9.529, 6.621, 15.207], [-6.476, 3.687, 15.206], [-11.054, -7.184, 15.197], [-12.076, 3.978, 15.206], [-9.012, 1.035, 15.2], [-3.419, 0.747, 15.215], [-4.441, 11.913, 15.215], [-11.554, -1.613, 15.19], [-6.979, 9.267, 15.214], [-3.933, 6.328, 15.196], [-11.241, -1.914, 12.753], [-3.609, 6.018, 12.753], [-10.732, -7.495, 12.753], [-11.75, 3.668, 12.753], [-6.153, 3.374, 12.753], [-3.1, 0.437, 12.753], [-4.117, 11.6, 12.753], [-8.697, 0.73, 12.753], [-5.644, -2.207, 12.753], [-6.662, 8.956, 12.753], [-8.188, -4.851, 12.753], [-9.206, 6.312, 12.753], [-3.17, -2.042, 12.72], [-5.714, -4.686, 12.72], [-6.732, 6.478, 12.72], [-3.679, 3.54, 12.72], [-8.258, -7.33, 12.72], [-9.276, 3.834, 12.72], [-6.223, 0.896, 12.72], [-0.626, 0.602, 12.72], [-11.82, 1.19, 12.72], [-8.767, -1.748, 12.72], [-4.188, 9.122, 12.72], [-11.311, -4.392, 12.72], [-8.744, -1.77, 9.638], [-11.288, -4.414, 9.638], [-8.235, -7.352, 9.638], [-9.252, 3.811, 9.638], [-3.655, 3.517, 9.638], [-0.602, 0.58, 9.638], [-11.797, 1.167, 9.638], [-6.2, 0.873, 9.638], [-3.146, -2.064, 9.638], [-4.164, 9.099, 9.638], [-5.691, -4.708, 9.638], [-6.708, 6.455, 9.638], [-4.743, 12.202, 9.629], [-7.288, 9.558, 9.629], [-4.235, 6.621, 9.629], [-1.182, 3.683, 9.629], [-9.832, 6.914, 9.629], [-6.779, 3.977, 9.629], [-3.726, 1.039, 9.629], [-12.376, 4.271, 9.629], [-9.323, 1.333, 9.629], [-6.27, -1.605, 9.629], [-11.867, -1.311, 9.629], [-8.814, -4.249, 9.629], [-6.246, -1.628, 7.197], [-8.79, -4.272, 7.197], [-9.808, 6.892, 7.197], [-6.755, 3.954, 7.197], [-1.158, 3.66, 7.197], [-12.352, 4.248, 7.197], [-9.299, 1.31, 7.197], [-3.702, 1.016, 7.197], [-4.72, 12.18, 7.197], [-11.843, -1.334, 7.197], [-7.264, 9.536, 7.197], [-4.211, 6.598, 7.197], [-12.423, 1.77, 7.084], [-4.79, 9.701, 7.084], [-11.914, -3.812, 7.084], [-8.861, -6.75, 7.084], [-7.334, 7.058, 7.084], [-4.281, 4.12, 7.084], [-1.228, 1.182, 7.084], [-9.878, 4.414, 7.084], [-6.826, 1.476, 7.084], [-3.772, -1.462, 7.084], [-9.37, -1.168, 7.084], [-6.317, -4.106, 7.084]]}}, {"contact_thickness": "10 planes", "contact_strains": [0.0098, -0.0239], "area_A2": 186.55, "weight": 0.5, "values": {"electron_barrier_eV": 0.937, "hole_barrier_eV": 0.533, "work_function_of_slab_underside_eV": 4.727, "vacuum_level_change_on_adding_sheet_eV": -0.345, "rigid_work_of_separation_J_per_m2": 0.349, "spacing_between_outer_planes_A": 3.284}, "largest_force_eV_per_A": 0.034, "structure_from_learned_potential": {"cell_A": [[-4.071, 14.101, 0.0], [-10.177, -10.576, 0.0], [0.0, 0.0, 30.149]], "symbols": ["Sb", "Sb", "Sb", "Sb", "Sb", "Sb", "Sb", "Sb", "Sb", "Sb", "Sb", "Sb", "Sb", "Sb", "Sb", "Sb", "Sb", "Sb", "Sb", "Sb", "Sb", "Sb", "Sb", "Sb", "Sb", "Sb", "As", "As", "As", "As", "As", "As", "As", "As", "As", "As", "As", "As", "As", "As", "As", "As", "As", "As", "As", "As", "As", "As", "As", "As", "As", "As", "As", "As", "As", "As", "As", "As", "As", "As", "As", "As", "As", "As", "As", "As", "As", "As", "As", "As", "As", "As", "As", "As", "As", "As", "As", "As", "As", "As", "As", "As", "As", "As", "As", "As", "As", "As", "As", "As", "As", "As", "As", "As", "As", "As", "As", "As", "As", "As", "As", "As", "As", "As", "As", "As", "As", "As", "As", "As", "As", "As", "As", "As", "As", "As", "As", "As", "As", "As", "As", "As", "As", "As", "As", "As", "As", "As", "As", "As", "As", "As", "As", "As", "As", "As", "As", "As", "As", "As", "As", "As", "As", "As", "As", "As"], "positions_A": [[-15.031, -1.352, 21.39], [-12.948, -0.214, 23.008], [-17.006, 2.16, 21.479], [-14.942, 3.336, 23.099], [-19.026, 5.651, 21.406], [-17.013, 6.861, 23.066], [-12.967, 2.151, 21.373], [-10.904, 3.272, 23.034], [-14.99, 5.657, 21.407], [-12.933, 6.816, 23.044], [-17.009, 9.171, 21.36], [-14.993, 10.343, 23.037], [-10.892, 5.65, 21.408], [-8.874, 6.831, 23.087], [-12.929, 9.185, 21.417], [-10.917, 10.368, 23.098], [-14.978, 12.688, 21.382], [-12.954, 13.833, 23.067], [-6.855, 5.64, 21.43], [-4.794, 6.849, 23.012], [-8.846, 9.218, 21.49], [-6.82, 10.406, 23.149], [-10.873, 12.716, 21.441], [-8.87, 13.923, 23.122], [-12.939, 16.186, 21.408], [-10.909, 17.365, 23.058], [-3.747, 8.724, 18.173], [-6.332, 6.118, 18.115], [-3.267, 3.15, 18.196], [-0.23, 0.205, 18.188], [-8.875, 3.468, 18.166], [-5.815, 0.51, 18.208], [-2.774, -2.428, 18.157], [-11.39, 0.793, 18.217], [-8.368, -2.15, 18.217], [-5.346, -5.052, 18.109], [-10.907, -4.79, 18.188], [-7.888, -7.707, 18.149], [-5.926, -1.931, 18.048], [-8.467, -4.592, 18.027], [-9.512, 6.599, 18.028], [-6.44, 3.664, 18.029], [-11.012, -7.231, 18.034], [-12.046, 3.938, 18.034], [-8.963, 1.004, 18.03], [-3.38, 0.714, 18.048], [-4.399, 11.867, 18.044], [-11.485, -1.658, 18.019], [-6.96, 9.239, 18.038], [-3.881, 6.285, 18.027], [-11.241, -1.914, 15.526], [-3.609, 6.018, 15.526], [-10.732, -7.495, 15.526], [-11.75, 3.668, 15.526], [-6.153, 3.374, 15.526], [-3.1, 0.437, 15.526], [-4.117, 11.6, 15.526], [-8.697, 0.73, 15.526], [-5.644, -2.207, 15.526], [-6.662, 8.956, 15.526], [-8.188, -4.851, 15.526], [-9.206, 6.312, 15.526], [-3.17, -2.042, 15.508], [-5.714, -4.686, 15.508], [-6.732, 6.478, 15.508], [-3.679, 3.54, 15.508], [-8.258, -7.33, 15.508], [-9.276, 3.834, 15.508], [-6.223, 0.896, 15.508], [-0.626, 0.602, 15.508], [-11.82, 1.19, 15.508], [-8.767, -1.748, 15.508], [-4.188, 9.122, 15.508], [-11.311, -4.392, 15.508], [-8.744, -1.77, 12.7], [-11.288, -4.414, 12.7], [-8.235, -7.352, 12.7], [-9.252, 3.811, 12.7], [-3.655, 3.517, 12.7], [-0.602, 0.58, 12.7], [-11.797, 1.167, 12.7], [-6.2, 0.873, 12.7], [-3.146, -2.064, 12.7], [-4.164, 9.099, 12.7], [-5.691, -4.708, 12.7], [-6.708, 6.455, 12.7], [-4.743, 12.202, 12.514], [-7.288, 9.558, 12.514], [-4.235, 6.621, 12.514], [-1.182, 3.683, 12.514], [-9.832, 6.914, 12.514], [-6.779, 3.977, 12.514], [-3.726, 1.039, 12.514], [-12.376, 4.271, 12.514], [-9.323, 1.333, 12.514], [-6.27, -1.605, 12.514], [-11.867, -1.311, 12.514], [-8.814, -4.249, 12.514], [-6.246, -1.628, 9.801], [-8.79, -4.272, 9.801], [-9.808, 6.892, 9.801], [-6.755, 3.954, 9.801], [-1.158, 3.66, 9.801], [-12.352, 4.248, 9.801], [-9.299, 1.31, 9.801], [-3.702, 1.016, 9.801], [-4.72, 12.18, 9.801], [-11.843, -1.334, 9.801], [-7.264, 9.536, 9.801], [-4.211, 6.598, 9.801], [-12.423, 1.77, 9.738], [-4.79, 9.701, 9.738], [-11.914, -3.812, 9.738], [-8.861, -6.75, 9.738], [-7.334, 7.058, 9.738], [-4.281, 4.12, 9.738], [-1.228, 1.182, 9.738], [-9.878, 4.414, 9.738], [-6.826, 1.476, 9.738], [-3.772, -1.462, 9.738], [-9.37, -1.168, 9.738], [-6.317, -4.106, 9.738], [-3.749, -1.485, 7.227], [-6.293, -4.129, 7.227], [-7.311, 7.035, 7.227], [-4.258, 4.097, 7.227], [-8.837, -6.773, 7.227], [-9.855, 4.391, 7.227], [-6.802, 1.453, 7.227], [-1.205, 1.159, 7.227], [-12.399, 1.747, 7.227], [-9.346, -1.191, 7.227], [-4.766, 9.679, 7.227], [-11.89, -3.835, 7.227], [-9.925, 1.912, 7.0], [-12.469, -0.732, 7.0], [-9.416, -3.669, 7.0], [-6.363, -6.607, 7.0], [-4.837, 7.2, 7.0], [-1.784, 4.263, 7.0], [-8.908, -9.251, 7.0], [-7.381, 4.556, 7.0], [-4.328, 1.619, 7.0], [-1.275, -1.319, 7.0], [-6.872, -1.025, 7.0], [-3.819, -3.963, 7.0]]}, "structure_after_dft": {"cell_A": [[-4.071, 14.101, 0.0], [-10.177, -10.576, 0.0], [0.0, 0.0, 30.149]], "symbols": ["Sb", "Sb", "Sb", "Sb", "Sb", "Sb", "Sb", "Sb", "Sb", "Sb", "Sb", "Sb", "Sb", "Sb", "Sb", "Sb", "Sb", "Sb", "Sb", "Sb", "Sb", "Sb", "Sb", "Sb", "Sb", "Sb", "As", "As", "As", "As", "As", "As", "As", "As", "As", "As", "As", "As", "As", "As", "As", "As", "As", "As", "As", "As", "As", "As", "As", "As", "As", "As", "As", "As", "As", "As", "As", "As", "As", "As", "As", "As", "As", "As", "As", "As", "As", "As", "As", "As", "As", "As", "As", "As", "As", "As", "As", "As", "As", "As", "As", "As", "As", "As", "As", "As", "As", "As", "As", "As", "As", "As", "As", "As", "As", "As", "As", "As", "As", "As", "As", "As", "As", "As", "As", "As", "As", "As", "As", "As", "As", "As", "As", "As", "As", "As", "As", "As", "As", "As", "As", "As", "As", "As", "As", "As", "As", "As", "As", "As", "As", "As", "As", "As", "As", "As", "As", "As", "As", "As", "As", "As", "As", "As", "As", "As"], "positions_A": [[-15.04, -1.366, 21.255], [-12.96, -0.227, 22.853], [-17.032, 2.154, 21.36], [-14.95, 3.293, 22.951], [-19.066, 5.665, 21.326], [-17.012, 6.845, 22.93], [-12.936, 2.146, 21.262], [-10.933, 3.272, 22.971], [-14.974, 5.638, 21.323], [-12.961, 6.792, 22.996], [-16.983, 9.167, 21.26], [-15.017, 10.349, 22.969], [-10.896, 5.652, 21.388], [-8.876, 6.829, 23.038], [-12.932, 9.173, 21.417], [-10.918, 10.368, 23.058], [-14.915, 12.695, 21.339], [-12.958, 13.87, 23.063], [-6.894, 5.634, 21.361], [-4.791, 6.844, 22.859], [-8.88, 9.197, 21.443], [-6.811, 10.397, 23.005], [-10.915, 12.723, 21.436], [-8.858, 13.931, 23.013], [-12.927, 16.204, 21.408], [-10.89, 17.399, 23.01], [-3.811, 8.769, 18.047], [-6.367, 6.134, 18.048], [-3.305, 3.187, 18.084], [-0.257, 0.25, 18.075], [-8.908, 3.48, 18.076], [-5.852, 0.538, 18.085], [-2.805, -2.395, 18.052], [-11.443, 0.828, 18.078], [-8.402, -2.11, 18.079], [-5.351, -5.038, 18.051], [-10.941, -4.748, 18.077], [-7.894, -7.681, 18.07], [-5.95, -1.914, 17.981], [-8.49, -4.562, 17.968], [-9.512, 6.609, 17.979], [-6.463, 3.672, 17.978], [-11.036, -7.2, 17.97], [-12.057, 3.964, 17.977], [-8.997, 1.019, 17.973], [-3.404, 0.733, 17.983], [-4.421, 11.897, 17.984], [-11.534, -1.63, 17.966], [-6.963, 9.254, 17.985], [-3.915, 6.312, 17.97], [-11.241, -1.914, 15.505], [-3.609, 6.018, 15.505], [-10.732, -7.495, 15.505], [-11.75, 3.668, 15.505], [-6.153, 3.374, 15.505], [-3.1, 0.437, 15.505], [-4.117, 11.6, 15.505], [-8.697, 0.73, 15.505], [-5.644, -2.207, 15.505], [-6.662, 8.956, 15.505], [-8.188, -4.851, 15.505], [-9.206, 6.312, 15.505], [-3.17, -2.042, 15.501], [-5.714, -4.686, 15.501], [-6.732, 6.478, 15.501], [-3.679, 3.54, 15.501], [-8.258, -7.33, 15.501], [-9.276, 3.834, 15.501], [-6.223, 0.896, 15.501], [-0.626, 0.602, 15.501], [-11.82, 1.19, 15.501], [-8.767, -1.748, 15.501], [-4.188, 9.122, 15.501], [-11.311, -4.392, 15.501], [-8.744, -1.77, 12.714], [-11.288, -4.414, 12.714], [-8.235, -7.352, 12.714], [-9.252, 3.811, 12.714], [-3.655, 3.517, 12.714], [-0.602, 0.58, 12.714], [-11.797, 1.167, 12.714], [-6.2, 0.873, 12.714], [-3.146, -2.064, 12.714], [-4.164, 9.099, 12.714], [-5.691, -4.708, 12.714], [-6.708, 6.455, 12.714], [-4.743, 12.202, 12.496], [-7.288, 9.558, 12.496], [-4.235, 6.621, 12.496], [-1.182, 3.683, 12.496], [-9.832, 6.914, 12.496], [-6.779, 3.977, 12.496], [-3.726, 1.039, 12.496], [-12.376, 4.271, 12.496], [-9.323, 1.333, 12.496], [-6.27, -1.605, 12.496], [-11.867, -1.311, 12.496], [-8.814, -4.249, 12.496], [-6.246, -1.628, 9.848], [-8.79, -4.272, 9.848], [-9.808, 6.892, 9.848], [-6.755, 3.954, 9.848], [-1.158, 3.66, 9.848], [-12.352, 4.248, 9.848], [-9.299, 1.31, 9.848], [-3.702, 1.016, 9.848], [-4.72, 12.18, 9.848], [-11.843, -1.334, 9.848], [-7.264, 9.536, 9.848], [-4.211, 6.598, 9.848], [-12.423, 1.77, 9.804], [-4.79, 9.701, 9.804], [-11.914, -3.812, 9.804], [-8.861, -6.75, 9.804], [-7.334, 7.058, 9.804], [-4.281, 4.12, 9.804], [-1.228, 1.182, 9.804], [-9.878, 4.414, 9.804], [-6.826, 1.476, 9.804], [-3.772, -1.462, 9.804], [-9.37, -1.168, 9.804], [-6.317, -4.106, 9.804], [-3.749, -1.485, 7.323], [-6.293, -4.129, 7.323], [-7.311, 7.035, 7.323], [-4.258, 4.097, 7.323], [-8.837, -6.773, 7.323], [-9.855, 4.391, 7.323], [-6.802, 1.453, 7.323], [-1.205, 1.159, 7.323], [-12.399, 1.747, 7.323], [-9.346, -1.191, 7.323], [-4.766, 9.679, 7.323], [-11.89, -3.835, 7.323], [-9.925, 1.912, 7.131], [-12.469, -0.732, 7.131], [-9.416, -3.669, 7.131], [-6.363, -6.607, 7.131], [-4.837, 7.2, 7.131], [-1.784, 4.263, 7.131], [-8.908, -9.251, 7.131], [-7.381, 4.556, 7.131], [-4.328, 1.619, 7.131], [-1.275, -1.319, 7.131], [-6.872, -1.025, 7.131], [-3.819, -3.963, 7.131]]}}], "run_times": ["starting structure from the learned potential PET-MAD, 2 runs (122 to 146 atoms): 42 to 45 s each on 16 vCPUs (AMD EPYC).", "r²SCAN+rVV10 relaxation in our DFT code, 2 runs (122 to 146 atoms): 693 to 959 s each on 60 vCPUs (AMD EPYC).", "r²SCAN+rVV10 single point in our DFT code, 2 runs (122 to 146 atoms): 162 to 277 s each on 60 vCPUs (Intel Xeon).", "r²SCAN+rVV10 single points on the whole and its two parts in our DFT code, 2 runs (122 to 146 atoms): 400 to 758 s each on 60 vCPUs (AMD EPYC, Intel Xeon)."]}